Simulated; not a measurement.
{"formula": "Ba4AuN", "space_group": "Cmcm", "property": "Mössbauer parameters", "of": {"nucleus": "197Au"}, "method": {"name": "r²SCAN", "program": "dft", "known_error": "Those of linear gold(I) were 11 to 38% too small, and those of square-planar gold(III) up to 1.9 mm/s off, most of all where the measured one is near zero."}, "notes": ["Spin–orbit coupling is left out, which can move the gradients at and beside Au. In our tests it moved some heavy elements' by next to nothing, and Bi's in Bi₂Se₃ by over half.", "The line was fitted to shifts from −1.47 to +2.45 mm/s, so one outside that range may be further off."], "values": {"sites": {"Au": {"isomer_shift_mm_per_s": null, "quadrupole_splitting_mm_per_s": 1.12, "Vzz_1e21_V_per_m2": 10.1, "asymmetry": 0.53, "Vzz_axis": "along b"}}}, "structure": {"cell": {"a": 10.462, "b": 8.579, "c": 11.261}, "sites": [["Ba", "8f", 0, 0.2166, 0.0599], ["Ba", "8g", 0.1901, 0.5417, 0.25], ["Au", "4c", 0, 0.8833, 0.25], ["N", "4c", 0, 0.3668, 0.25]], "relaxed_in": "r²SCAN", "starting_structure": "a calculated one from the Alexandria database"}, "ground_state": {"method": "r²SCAN", "program": "dft", "energy_above_hull_meV_per_atom": 29, "magnetic_order": "none"}, "notes_on_the_results": {"notes": ["The parameters are for atoms at rest. Velocities are for the γ ray of 77.3 keV. The splitting has the sign of eQVzz, for the ground level's tabulated quadrupole moment Q of +547 mb (Stone, IAEA, INDC(NDS)-0833, 2021).", "At Au the isomer shift comes out as +7.36 mm/s.", "By Löwdin's projections in the DFT code, Au's d orbitals hold 9.75 electrons, and dxy + dx²−y² − (dxz + dyz)/2 − dz² is 0.00, with z along the axis of Vzz. These counts move charge from anions to cations, so they compare only between sites with like neighbours, and to about 0.03 electron. A positive imbalance makes Vzz more positive, but uneven p orbitals, which aren't counted, often outweigh it.", "The isomer shift is against a source in Pt, from the density at the nucleus by a straight line that is fitted to the measured shifts of 12 sites. It misses those by nearly a fifth of their range, so the shift isn't given as a value."]}, "run_times": {"this_property": ["r²SCAN single point with electric field gradients (12 atoms, 400 k-points): 2.1 min on 4 vCPUs (Intel Xeon).", "r²SCAN single point with electric field gradients on a coarser k-mesh as a check (12 atoms, 192 k-points): 34 s on 4 vCPUs (Intel Xeon).", "r²SCAN single point (12 atoms, 192 k-points): 15 s on 16 vCPUs (AMD EPYC).", "Together these used 15 vCPU-minutes."]}}